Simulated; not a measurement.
{"formula": "Na2MnO2", "space_group": "C2/c", "property": "refractive index and optical absorption", "method": {"name": "r²SCAN+U by independent particles, moved to HSE06's gap, without excitons, local fields, phonons or spin–orbit coupling", "program": "dft", "known_error": "We have no test on magnets, and in our tests on 54 other crystals with direct gaps over 1.2 eV, it missed the refractive index measured below the gap by 3% on average."}, "notes": ["In a magnet one shift for all transitions is crude, and those within an ion's own shell, which colour many such crystals, are missing.", "The onsets share the error of HSE06's gap. In our tests on 44 magnetic insulators of 3d metals, HSE06 missed the measured gap, mostly an edge of absorption, by 0.7 eV on average, and was usually too wide.", "The remaining notes are on the crystal's structure and ground state.", "In our tests on oxides of divalent Mn or Ni, the gap in r²SCAN with a U was mostly too narrow, by up to 1.8 eV.", "r²SCAN+U can choose the wrong magnetic order, or give one to a crystal that really has none."], "structure": {"cell": {"a": 12.446, "b": 11.942, "c": 6.082, "beta": 118.1}, "sites": [["Na", "4e", 0, 0.0621, 0.25], ["Na", "4e", 0, 0.8049, 0.25], ["Na", "8f", 0.1037, 0.4263, 0.7281], ["Na", "8f", 0.1987, 0.2045, 0.2605], ["Mn", "4e", 0, 0.3191, 0.25], ["Mn", "8f", 0.2114, 0.0789, 0.743], ["O", "8f", 0.1021, 0.3855, 0.0981], ["O", "8f", 0.1138, 0.2142, 0.533], ["O", "8f", 0.1615, 0.0574, 0.0146]], "relaxed_in": "r²SCAN+U (U = 1.7 eV on Mn)", "starting_structure": "a calculated one from the Materials Project"}, "values": {"refractive_index_at_long_wavelengths": 1.79, "electronic_permittivity": 3.19, "refractive_index_at_589_nm": 1.86, "refractive_index_at_589_nm_by_polarisation": {"nearly perpendicular to the bc plane": 1.86, "along b": 1.87, "at 8° from c": 1.87}, "birefringence_at_long_wavelengths": 0.013, "birefringence_at_589_nm": 0.012, "abbe_number": null, "onset_of_direct_absorption_at_1_per_μm_eV": 2.53, "onset_above_band_gap_eV": 0.19, "onset_of_direct_absorption_at_10_per_μm_eV": 4.95, "direct_absorption_at_589_nm_per_μm": 0, "efficiency_of_an_ideal_solar_cell_0.5_μm_thick_by_direct_absorption_percent": 11.4}, "ground_state": {"method": "r²SCAN+U", "program": "dft", "energy_above_hull_meV_per_atom": 0, "magnetic_order": "antiferromagnetic"}, "notes_on_the_results": {"notes": ["Every transition is moved up by 0.80 eV, which makes the least direct gap 2.35 eV, as in HSE06. That is also its band gap, to within 0.02 eV.", "The transition across r²SCAN+U's least direct gap is forbidden or nearly so: its Kane energy 2|p|²/m is under 0.01 eV. The first transition at that point whose mean Kane energy is 1 eV or more lies 2.62 eV higher.", "Some polarisation reaches 1 per μm at 2.44 eV, and at 2.61 eV all of them do, a spread of 0.18 eV. The first polarisation lies along b and the last at 24° from a, 90° apart.", "Up to 9 eV, the mean ε₂, smoothed by 0.1 eV, has peaks of 3.2 at 6.4 eV and 3.2 at 7.8 eV.", "The mean index rises by 0.1131 from 656 to 486 nm, for an Abbe number of 7.7, which doesn't count, since the crystal absorbs at or near those wavelengths.", "Sunlight (AM1.5G) offers 8.3 mA/cm² above the band gap of 2.34 eV, of which a film 500 nm thick on a mirror, with no reflection at its front, absorbs 6.1. With only the radiative loss of a perfect absorber with that gap, a film's efficiency would be 11.4%."]}, "run_times": {"this_property": ["HSE06 single point with band energies (60 atoms, 8 k-points, bands at 6 k-points, spin-polarised): 2.0 min on 32 vCPUs (AMD EPYC).", "r²SCAN+U single point with independent-particle optics (60 atoms, 54 k-points, 503 bands, k·p interpolation between the k-points, spin-polarised): 4.5 min on 16 vCPUs (AMD EPYC).", "r²SCAN+U single point with independent-particle optics (60 atoms, 54 k-points, 1 k-point for the optics, 143 empty bands, spin-polarised): 3.7 min on 16 vCPUs (AMD EPYC).", "Together these used 3.2 vCPU-hours."]}}